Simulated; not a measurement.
{"property": "how strain changes a hop's barrier", "host": "α-quartz", "formula": "SiO2", "defect": "an interstitial H", "symbol": "H_i", "method": "Plane-wave PAW DFT, in a supercell of 144 sites with one k-point away from Γ, Gaussian smearing of 0.01 eV and no symmetry, at 0 K and without vibrations, dispersion or spin–orbit coupling. The starts are the lowest form and the highest saddle of the lowest path for long-range travel that a search with elastic bands had found in r²SCAN, without strain and with an older build. r²SCAN relaxed the atoms to 0.005 eV/Å without strain, and to 0.01 at each strain of the series. The saddle, to twice those forces, came from a minimum-mode search that tested its curvature and order once but not its ends, and was mostly followed by relaxations across that mode and our own Newton steps along it. HSE06 and PBEsol each moved the atoms again, without strain. Each method has its own lattice and elastic constants, and its cutoff's middle is 570 eV in r²SCAN, 510 eV in HSE06 and 510 eV in PBEsol. Each relaxed cell was searched for lower electronic states. A strained one starts from the unstrained structure and magnetic order, so another form may come lower under strain. Dipoles come from the stress less the perfect supercell's, averaged over the defect's own symmetry. Charged formation energies have Kumagai and Oba's correction, with r²SCAN's static permittivity and its slope in the strain. Their dipoles take the band edge's own slope, in place of the program's estimated offset. A barrier is a plain difference of energies.", "known_error": "This kind missed its check against measurements. The main methods missed five measured migration volumes, all small, by 93% of their mean size on average. Only one was in a host with a gap, germanium, where r²SCAN has the right sign but over twice the size. No saddle's anisotropy was checked. A migration volume can depend on the supercell's size, mostly in oxides and Ge. In r²SCAN a larger supercell changed 13 of 77 migration volumes by over 10% and 0.5 Å³, with a median of 19% among those. Ten of them were among the 32 in oxides, and two among the five in Ge.", "definitions": "Strain and stress are positive in tension. The conventional cell's a lies along x and its b in the plane of x and y, and tensors are listed as xx, yy, zz, yz, xz and xy. The elastic dipole is minus the formation energy's slope in the strain, with the atoms' chemical potentials fixed. The relaxation volume is that energy's slope in the pressure, where 1 Å³ is 6.24 meV/GPa. It's the crystal's change of volume at a fixed number of sites. An atom's listed neighbours are only its nearest, and may leave out bonds that are over about a tenth longer. A charged defect's values depend on where its electrons go, and have the Fermi level tied to the valence band's top unless they name the conduction band. Where a strain splits either edge, dipoles and slopes take its mean. The barrier is the saddle's energy over the lowest form's, which needn't lie beside it, and leaves out the defect's formation. The migration dipole is the saddle's less the mean over the lowest form's orientations, and a positive migration volume means that pressure raises the barrier. Under biaxial strain the crystal is a film on the named plane with a free face, and under uniaxial stress a bar along the named direction with free sides, both by linear elasticity. Planes or directions that are alike in r²SCAN are listed apart where another method tells them apart. They may be alike only by chance. Otherwise that method's state has less symmetry, or a slight distortion was averaged away in r²SCAN, and then which of them is singled out is arbitrary. Slopes are for the printed orientation under each equivalent plane or direction. The series takes at each sign the one that lowers the energy most, as if the defect could turn, and does so for the form and the saddle separately, so it gives the easiest copy of this hop, which needn't be enough for long-range travel. The barrier's slopes hold only while a strain splits the lowest form's orientations by less than kT.", "notes": ["In this host relaxation volumes, and the slopes that follow from them, can depend on the supercell's size. In r²SCAN a larger supercell changed 5 of 14 tested states' relaxation volumes in this host by 12 to 26%.", "Another saddle on the path lay within 0.15 eV of this one, and could become the highest under strain.", "Another form lay within 0.15 eV of the lowest, and could fall below it under strain.", "Another path's top lay within 0.15 eV of this saddle, and could come lower under strain.", "This charge needn't be the stable one at a given Fermi level.", "Without strain, one such path runs only along one line, or any equivalent one, and the search found none as low that spreads further."], "host_crystal": {"space_group": "P3_221", "a_b_c_Å": {"r²SCAN": [4.919, 4.919, 5.416], "HSE06": [4.982, 4.982, 5.467], "PBEsol": [4.949, 4.949, 5.441]}, "volume_per_atom_Å3": {"r²SCAN": 12.61, "HSE06": 13.06, "PBEsol": 12.82}, "bulk_modulus_GPa": {"r²SCAN": 38, "HSE06": 32, "PBEsol": 31}, "elastic_constants_in_r²SCAN_GPa": {"C11": 86, "C12": 9, "C13": 12, "C14": 18, "C24": -18, "C33": 106, "C44": 59, "C56": 18, "C66": 39}, "band_gap_eV": {"r²SCAN": 6.61, "HSE06": 7.7, "PBEsol": 5.73}, "gap_under_pressure_meV_per_GPa": {"r²SCAN": 93.1, "HSE06": 105.0, "PBEsol": 78.1}}, "lowest_form": {"charge": -1, "net_spin_μB": 0, "structure_in_r²SCAN": {"point_group_within_0.1_Å": "1", "in_words": "One H lies between the sites, with 1 Si at 1.51 Å. The host's other largest moves are Si by 0.38 Å and O by 0.32 Å.", "nearest_atoms_Å": ["H 0.00 0.00 0.00", "Si -0.31 1.38 -0.53", "O -0.27 0.73 -2.10"]}, "Bader_charges_and_volumes_in_r²SCAN": "H -0.73 e and 8.9 Å³; the perfect host's O -1.68 e and 17.6 Å³; the perfect host's Si +3.37 e and 2.7 Å³", "elastic_dipole_eV": {"r²SCAN": [7.7, -0.3, 4.5, 4.6, -1.0, -0.1], "HSE06": [8.6, -1.2, 4.2, 3.5, -0.8, 0.5], "PBEsol": [7.1, -0.8, 3.8, 4.3, -0.9, 0.0]}, "relaxation_volume_Å3": {"r²SCAN": 16.4, "HSE06": 19.3, "PBEsol": 17.1}, "relaxation_volume_with_the_Fermi_level_at_the_conduction_band_Å3": {"r²SCAN": 1.5, "HSE06": 2.4, "PBEsol": 4.6}}, "saddle": {"charge": -1, "net_spin_μB": 0, "structure_in_r²SCAN": {"point_group_within_0.1_Å": "1", "in_words": "One H lies between the sites, with 1 Si at 1.61 Å and 1 Si at 1.87 Å. One O has 2 Si at 1.65 to 1.67 Å, and lies 0.64 Å from a site of O, which in the perfect crystal has 2 neighbours at a mean 1.61 Å.", "nearest_atoms_Å": ["O 0.13 1.06 0.07", "H -0.13 -1.06 -0.07", "Si -1.06 0.12 -0.65", "Si 1.01 -0.01 0.97"]}, "Bader_charges_and_volumes_in_r²SCAN": "H -0.74 e and 8.0 Å³; O -1.67 e and 16.6 Å³", "elastic_dipole_eV": {"r²SCAN": [1.5, 2.0, 5.0, 0.5, -1.0, -0.3], "HSE06": [0.8, 2.5, 5.0, -0.2, -1.9, -0.1], "PBEsol": [1.6, 1.7, 4.5, 0.6, -0.9, 0.1]}, "relaxation_volume_Å3": {"r²SCAN": 11.0, "HSE06": 13.0, "PBEsol": 12.6}, "relaxation_volume_with_the_Fermi_level_at_the_conduction_band_Å3": {"r²SCAN": -3.9, "HSE06": -3.8, "PBEsol": 0.1}}, "hop": {"largest_moves_between_its_ends": "H by (2.2, 0.5, -0.3) Å", "barrier_eV": {"r²SCAN": 0.3, "HSE06": 0.32, "PBEsol": 0.21}, "migration_dipole_eV": {"r²SCAN": [-2.2, -1.6, 0.5, 0.5, -1.0, -0.3], "HSE06": [-2.9, -1.2, 0.8, -0.2, -1.9, -0.1], "PBEsol": [-1.6, -1.4, 0.8, 0.6, -0.9, 0.1]}, "migration_volume_Å3": {"r²SCAN": -5.4, "HSE06": -6.2, "PBEsol": -4.5}, "slopes_of_the_barrier": {"meV_per_%_of_biaxial_strain": {"(0 0 1)": {"r²SCAN": 40, "HSE06": 42, "PBEsol": 31}}, "meV_per_%_of_strain_under_uniaxial_stress": {"[1 0 0]": {"r²SCAN": 22, "HSE06": 28, "PBEsol": 16}, "[1 1 0]": {"r²SCAN": 14, "HSE06": 10, "PBEsol": 8}, "[0 1 0]": {"r²SCAN": 14, "HSE06": 22, "PBEsol": 16}}}, "classical_rates_with_an_assumed_prefactor_of_1e13_per_s": {"at_400_°C": {"log10_of_hops_per_s": {"r²SCAN": 10.7, "HSE06": 10.6, "PBEsol": 11.4}, "factor_at_1_GPa_of_pressure": {"r²SCAN": 1.8, "HSE06": 2.0, "PBEsol": 1.6}, "range_of_the_methods_in_decades": 0.8}}}, "agreement_of_the_methods": "Each of the defect's volumes and slopes has 3 methods. Of the 9 that aren't close to zero, they differ on the sign of 1 (the volume of the saddle at the conduction band), and their range is a median 37% of the largest size.", "series_in_r²SCAN": {"hydrostatic_pressure": {"volume_change_%": [-1.5, 0.0, 1.5], "pressure_GPa": [0.59, 0.0, -0.55], "lowest_form": {"mean_distance_from_H_to_its_1_nearest_Si_Å": [1.511, 1.513, 1.515]}, "saddle": {"mean_distance_from_H_to_its_1_nearest_Si_Å": [1.589, 1.615, 1.645]}, "barrier_eV": [0.285, 0.303, 0.323]}, "biaxial_strain_on_(0 0 1)": {"strain_%": [-2.0, -1.0, 0.0, 1.0, 2.0], "stress_GPa": [-2.01, -0.96, 0.0, 0.89, 1.7], "volume_change_per_unit_strain": 1.77, "lowest_form": {"mean_distance_from_H_to_its_1_nearest_Si_Å": [1.506, 1.509, 1.513, 1.516, 1.519]}, "saddle": {"mean_distance_from_H_to_its_1_nearest_Si_Å": [1.57, 1.584, 1.615, 1.653, 1.708]}, "barrier_eV": [0.234, 0.266, 0.303, 0.346, 0.392]}, "uniaxial_stress_along_[1 0 0]_unless_another_is_named": {"strain_%": [-1.0, 0.0, 1.0], "stress_GPa": [-0.77, 0.0, 0.77], "volume_change_per_unit_strain": 0.74, "lowest_form": {"direction": ["[0 1 0]", null, "[1 0 0]"], "mean_distance_from_H_to_its_1_nearest_Si_Å": [1.512, 1.513, 1.515]}, "saddle": {"direction": ["[1 0 0]", null, "[1 1 0]"], "mean_distance_from_H_to_its_1_nearest_Si_Å": [1.593, 1.615, 1.633]}, "barrier_eV": [0.298, 0.303, 0.353]}}, "run_times": ["r²SCAN relaxation and search for lower states of the perfect supercell, in the DFT code (144 atoms): 97 s on 8 vCPUs (AMD EPYC).", "r²SCAN relaxation and search for lower states, in the DFT code (145 atoms): 159 s on 8 vCPUs (Intel Xeon).", "r²SCAN relaxations and searches for lower states under strain of the perfect supercell, in the DFT code, 5 runs (144 atoms): 147 to 279 s each on 8 vCPUs (AMD EPYC).", "r²SCAN relaxations and searches for lower states under strain, in the DFT code (145 atoms): 601 s on 8 vCPUs (AMD EPYC).", "r²SCAN saddle search and search for lower states, in the DFT code (145 atoms): 383 s on 8 vCPUs (AMD EPYC).", "r²SCAN saddle searches and searches for lower states under strain, in the DFT code (145 atoms): 725 s on 8 vCPUs (AMD EPYC).", "HSE06 relaxation and search for lower states of the perfect supercell, in the DFT code (144 atoms): 24 s on one H200.", "HSE06 relaxation and search for lower states, in the DFT code (145 atoms): 28 s on one H200.", "HSE06 saddle search and search for lower states, in the DFT code (145 atoms): 29 s on one H100.", "PBEsol relaxation and search for lower states of the perfect supercell, in the DFT code (144 atoms): 44 s on 8 vCPUs (AMD EPYC).", "PBEsol relaxation and search for lower states, in the DFT code (145 atoms): 62 s on 8 vCPUs (AMD EPYC).", "PBEsol saddle search and search for lower states, in the DFT code (145 atoms): 73 s on 8 vCPUs (AMD EPYC)."]}